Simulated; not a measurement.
{"series": "Adatoms on monolayer MoS₂ under 2% biaxial compression", "what_changes": "what is put in", "about": "These values are gathered from the members' own records, and the series may have further members that aren't given here. A pair of members is compared in the methods that have both. The methods disagree on it if two put it in opposite orders, each by more than any stated margin, and it's otherwise too close to tell if one is within that margin. Signs are counted likewise. A percentage is null where the mean size is within the margin. Agreement between methods doesn't show that they're right.", "quantities": [{"quantity": "the neutral defect's formation energy, with every element from its own phase, in eV", "methods_and_checks": ["Plane-wave DFT, of single defects or pairs in free-standing monolayers, in cells of 72 to 252 sites at Γ, with no spin–orbit coupling. Each charge's lowest shape and spin was searched for, and charged cells are corrected to a lone defect. HSE06, r²SCAN+rVV10 and rev-vdW-DF2 are relaxed on their own lattices. The screened hybrid, whose exact exchange follows the sheet's screening, is a single point on HSE06's structure. X_Y is X on a site of Y, v a vacancy, ad an adatom and i an interstitial. The levels missed their lab check, by about 15% of the gap against 12 that were measured on substrates, and ordered those no better than chance. HSE06's type of doping was right in 24 of 26 cases. No formation energy was checked against a measurement."], "members": [{"member": "H_ad", "HSE06": 1.68, "r²SCAN+rVV10": 1.63, "rev-vdW-DF2": 1.67}, {"member": "C_ad", "note": "At the charge 0 the same atoms were 1.9 eV lower as another defect, in HSE06, which isn't counted.", "HSE06": 5.32, "r²SCAN+rVV10": 5.34, "rev-vdW-DF2": 5.29}, {"member": "N_ad", "note": "At the charge 0 the same atoms were 1.8 eV lower as another defect, in HSE06, which isn't counted.", "HSE06": 4.07, "r²SCAN+rVV10": 3.69, "rev-vdW-DF2": 3.7}, {"member": "O_ad", "HSE06": -0.3, "r²SCAN+rVV10": -0.54, "rev-vdW-DF2": -0.54}, {"member": "F_ad", "HSE06": -0.22, "r²SCAN+rVV10": -0.51, "rev-vdW-DF2": -0.53}, {"member": "Na_ad", "note": "In r²SCAN+rVV10 a carrier spreads over the cell, unlike in HSE06.", "HSE06": 0.07, "r²SCAN+rVV10": -0.23, "rev-vdW-DF2": -0.21}, {"member": "Al_ad", "HSE06": 2.3, "r²SCAN+rVV10": 2.24, "rev-vdW-DF2": 1.79}, {"member": "S_ad", "HSE06": 1.18, "r²SCAN+rVV10": 1.06, "rev-vdW-DF2": 1.05}, {"member": "Cl_ad", "HSE06": 0.78, "r²SCAN+rVV10": 0.46, "rev-vdW-DF2": 0.44}, {"member": "K_ad", "note": "In r²SCAN+rVV10 and rev-vdW-DF2 a carrier spreads over the cell, unlike in HSE06.", "HSE06": -0.51, "r²SCAN+rVV10": -0.87, "rev-vdW-DF2": -0.78}, {"member": "Ti_ad", "note": "At the charge 0 the same atoms were 0.8 eV lower as another defect, in HSE06, which isn't counted.", "HSE06": 2.47, "r²SCAN+rVV10": 2.54, "rev-vdW-DF2": 2.72}, {"member": "Ni_ad", "note": "Its reservoir is a metal that HSE06 suits poorly.", "HSE06": 1.57, "r²SCAN+rVV10": 1.66, "rev-vdW-DF2": 1.53}, {"member": "Cu_ad", "HSE06": 2.22, "r²SCAN+rVV10": 2.42, "rev-vdW-DF2": 2.24}, {"member": "Mo_ad", "note": "At the charge 0 the same atoms were 1.3 eV lower as another defect, in HSE06, which isn't counted.", "HSE06": 4.7, "r²SCAN+rVV10": 4.91, "rev-vdW-DF2": 5.42}, {"member": "Pd_ad", "note": "Its reservoir is a metal that HSE06 suits poorly.", "HSE06": 1.45, "r²SCAN+rVV10": 1.9, "rev-vdW-DF2": 1.8}, {"member": "In_ad", "HSE06": 1.42, "r²SCAN+rVV10": 1.33, "rev-vdW-DF2": 1.09}, {"member": "Sb_ad", "note": "At the charge 0, r²SCAN+rVV10 has another shape or spin than HSE06, and rev-vdW-DF2 starts from that.", "HSE06": 2.46, "r²SCAN+rVV10": 2.52, "rev-vdW-DF2": 2.43}, {"member": "Hf_ad", "note": "At the charge 0 the same atoms were 2.3 eV lower as another defect, in HSE06, which isn't counted.", "HSE06": 4.09, "r²SCAN+rVV10": 3.85}, {"member": "Pt_ad", "note": "Its reservoir is a metal that HSE06 suits poorly.", "HSE06": 2.77, "r²SCAN+rVV10": 3.14, "rev-vdW-DF2": 2.96}, {"member": "Au_ad", "HSE06": 2.49, "r²SCAN+rVV10": 2.78, "rev-vdW-DF2": 2.48}, {"member": "Bi_ad", "note": "At the charge 0, r²SCAN+rVV10 has another shape or spin than HSE06, and rev-vdW-DF2 starts from that.", "HSE06": 2.25, "r²SCAN+rVV10": 2.23, "rev-vdW-DF2": 2.37}], "agreement": {"margin": 0.1, "all methods": {"on_each_member's_sign": {"agree": 20, "disagree": 0, "too_close_to_tell": 1}, "on_each_pair's_order": {"agree": 193, "disagree": 5, "too_close_to_tell": 12}}, "r²SCAN+rVV10 against HSE06": {"on_each_member's_sign": {"agree": 20, "disagree": 0, "too_close_to_tell": 1}, "on_each_pair's_order": {"agree": 197, "disagree": 2, "too_close_to_tell": 11}, "mean_difference": -0.0338, "mean_absolute_difference_as_percent_of_the_mean_size": 9.5, "mean_absolute_difference_in_changes_between_members_as_percent_of_their_mean_size": 15.5}, "rev-vdW-DF2 against HSE06": {"on_each_member's_sign": {"agree": 19, "disagree": 0, "too_close_to_tell": 1}, "on_each_pair's_order": {"agree": 176, "disagree": 3, "too_close_to_tell": 11}, "mean_difference": -0.0625, "mean_absolute_difference_as_percent_of_the_mean_size": 11.3, "mean_absolute_difference_in_changes_between_members_as_percent_of_their_mean_size": 18.2}}}, {"quantity": "the (+1/0) level, in eV above the middle of each method's own gap", "methods_and_checks": ["Plane-wave DFT, of single defects or pairs in free-standing monolayers, in cells of 72 to 252 sites at Γ, with no spin–orbit coupling. Each charge's lowest shape and spin was searched for, and charged cells are corrected to a lone defect. HSE06, r²SCAN+rVV10 and rev-vdW-DF2 are relaxed on their own lattices. The screened hybrid, whose exact exchange follows the sheet's screening, is a single point on HSE06's structure. X_Y is X on a site of Y, v a vacancy, ad an adatom and i an interstitial. The levels missed their lab check, by about 15% of the gap against 12 that were measured on substrates, and ordered those no better than chance. HSE06's type of doping was right in 24 of 26 cases. No formation energy was checked against a measurement."], "members": [{"member": "H_ad", "note": "HSE06's gap is 2.50 eV.", "HSE06": -0.01, "screened hybrid": -0.03, "r²SCAN+rVV10": -0.02, "rev-vdW-DF2": -0.01}, {"member": "C_ad", "note": "HSE06's gap is 2.50 eV. At the charge +1 the same atoms were 1.3 eV lower as another defect, in r²SCAN+rVV10's rough search, which isn't counted. At the charge 0 the same atoms were 1.9 eV lower as another defect, in HSE06, which isn't counted.", "HSE06": -0.41, "screened hybrid": -0.38, "r²SCAN+rVV10": -0.37, "rev-vdW-DF2": -0.26}, {"member": "N_ad", "note": "HSE06's gap is 2.50 eV. At the charge +1 the same atoms were 1.4 eV lower as another defect, in r²SCAN+rVV10's rough search, which isn't counted. At the charge 0 the same atoms were 1.8 eV lower as another defect, in HSE06, which isn't counted.", "HSE06": -1.18, "screened hybrid": -1.17, "r²SCAN+rVV10": -1.14, "rev-vdW-DF2": -1.06}, {"member": "O_ad", "note": "No such level was found in or near the gap."}, {"member": "F_ad", "note": "HSE06's gap is 2.50 eV.", "HSE06": -0.44, "screened hybrid": -0.53, "r²SCAN+rVV10": -0.51, "rev-vdW-DF2": -0.56}, {"member": "Na_ad", "note": "HSE06's gap is 2.50 eV. In r²SCAN+rVV10 and r²SCAN+rVV10 with spin–orbit coupling a carrier spreads over the cell, unlike in HSE06.", "HSE06": 0.66, "screened hybrid": 0.63, "r²SCAN+rVV10": 0.55, "rev-vdW-DF2": 0.42}, {"member": "Al_ad", "note": "HSE06's gap is 2.50 eV.", "HSE06": 0.56, "screened hybrid": 0.49, "r²SCAN+rVV10": 0.43, "rev-vdW-DF2": 0.35}, {"member": "S_ad", "note": "No such level was found in or near the gap."}, {"member": "Cl_ad", "note": "HSE06's gap is 2.50 eV.", "HSE06": -0.83, "screened hybrid": -0.87, "r²SCAN+rVV10": -0.83, "rev-vdW-DF2": -0.83}, {"member": "K_ad", "note": "HSE06's gap is 2.50 eV. In r²SCAN+rVV10, rev-vdW-DF2 and r²SCAN+rVV10 with spin–orbit coupling a carrier spreads over the cell, unlike in HSE06.", "HSE06": 0.71, "screened hybrid": 0.7, "r²SCAN+rVV10": 0.6, "rev-vdW-DF2": 0.49}, {"member": "Ti_ad", "note": "HSE06's gap is 2.50 eV. At the charge 0 the same atoms were 0.8 eV lower as another defect, in HSE06, which isn't counted.", "HSE06": 0.32, "screened hybrid": 0.26, "r²SCAN+rVV10": 0.17, "rev-vdW-DF2": 0.01}, {"member": "Ni_ad", "note": "HSE06's gap is 2.50 eV.", "HSE06": -0.34, "screened hybrid": -0.84, "r²SCAN+rVV10": -0.99, "rev-vdW-DF2": -1.14}, {"member": "Cu_ad", "note": "HSE06's gap is 2.50 eV.", "HSE06": 0.28, "screened hybrid": 0.21, "r²SCAN+rVV10": 0.17, "rev-vdW-DF2": 0.05}, {"member": "Mo_ad", "note": "HSE06's gap is 2.50 eV. At the charge 0 the same atoms were 1.3 eV lower as another defect, in HSE06, which isn't counted.", "HSE06": 0.22, "screened hybrid": 0.11, "r²SCAN+rVV10": 0.08, "rev-vdW-DF2": 0.13}, {"member": "Pd_ad", "note": "HSE06's gap is 2.50 eV. At the charge +1, r²SCAN+rVV10 has another shape or spin than HSE06, and rev-vdW-DF2 starts from that.", "HSE06": -1.15, "screened hybrid": -1.28, "r²SCAN+rVV10": -1.26, "rev-vdW-DF2": -1.19}, {"member": "In_ad", "note": "HSE06's gap is 2.50 eV.", "HSE06": 0.54, "screened hybrid": 0.51, "r²SCAN+rVV10": 0.45, "rev-vdW-DF2": 0.36}, {"member": "Sb_ad", "note": "HSE06's gap is 2.50 eV. At the charge 0, r²SCAN+rVV10 has another shape or spin than HSE06, and rev-vdW-DF2 starts from that.", "HSE06": -0.49, "screened hybrid": -0.44, "r²SCAN+rVV10": -0.37, "rev-vdW-DF2": -0.49}, {"member": "Hf_ad", "note": "HSE06's gap is 2.50 eV. At the charge 0 the same atoms were 2.3 eV lower as another defect, in HSE06, which isn't counted.", "HSE06": 0.14, "screened hybrid": 0.12, "r²SCAN+rVV10": 0.01}, {"member": "Pt_ad", "note": "HSE06's gap is 2.50 eV. At the charge +1, r²SCAN+rVV10 has another shape or spin than HSE06, and rev-vdW-DF2 starts from that.", "HSE06": -1.22, "screened hybrid": -1.31, "r²SCAN+rVV10": -1.24, "rev-vdW-DF2": -1.18}, {"member": "Au_ad", "note": "HSE06's gap is 2.50 eV.", "HSE06": -0.62, "screened hybrid": -0.68, "r²SCAN+rVV10": -0.66, "rev-vdW-DF2": -0.68}, {"member": "Bi_ad", "note": "HSE06's gap is 2.50 eV. At the charge 0, r²SCAN+rVV10 has another shape or spin than HSE06, and rev-vdW-DF2 starts from that.", "HSE06": -0.48, "screened hybrid": -0.48, "r²SCAN+rVV10": -0.42, "rev-vdW-DF2": -0.37}], "agreement": {"margin": 0.1, "all methods": {"on_each_member's_sign": {"agree": 14, "disagree": 0, "too_close_to_tell": 5}, "on_each_pair's_order": {"agree": 140, "disagree": 5, "too_close_to_tell": 26}}, "screened hybrid against HSE06": {"on_each_member's_sign": {"agree": 18, "disagree": 0, "too_close_to_tell": 1}, "on_each_pair's_order": {"agree": 148, "disagree": 3, "too_close_to_tell": 20}, "mean_difference": -0.0653, "mean_absolute_difference_as_percent_of_the_mean_size": 13.4, "mean_absolute_difference_in_changes_between_members_as_percent_of_their_mean_size": 13.3}, "r²SCAN+rVV10 against HSE06": {"on_each_member's_sign": {"agree": 16, "disagree": 0, "too_close_to_tell": 3}, "on_each_pair's_order": {"agree": 146, "disagree": 4, "too_close_to_tell": 21}, "mean_difference": -0.0847, "mean_absolute_difference_as_percent_of_the_mean_size": 20.1, "mean_absolute_difference_in_changes_between_members_as_percent_of_their_mean_size": 19.4}, "rev-vdW-DF2 against HSE06": {"on_each_member's_sign": {"agree": 15, "disagree": 0, "too_close_to_tell": 3}, "on_each_pair's_order": {"agree": 126, "disagree": 4, "too_close_to_tell": 23}, "mean_difference": -0.116, "mean_absolute_difference_as_percent_of_the_mean_size": 27.9, "mean_absolute_difference_in_changes_between_members_as_percent_of_their_mean_size": 29.8}}}, {"quantity": "the (0/-1) level, in eV above the middle of each method's own gap", "methods_and_checks": ["Plane-wave DFT, of single defects or pairs in free-standing monolayers, in cells of 72 to 252 sites at Γ, with no spin–orbit coupling. Each charge's lowest shape and spin was searched for, and charged cells are corrected to a lone defect. HSE06, r²SCAN+rVV10 and rev-vdW-DF2 are relaxed on their own lattices. The screened hybrid, whose exact exchange follows the sheet's screening, is a single point on HSE06's structure. X_Y is X on a site of Y, v a vacancy, ad an adatom and i an interstitial. The levels missed their lab check, by about 15% of the gap against 12 that were measured on substrates, and ordered those no better than chance. HSE06's type of doping was right in 24 of 26 cases. No formation energy was checked against a measurement."], "members": [{"member": "H_ad", "note": "HSE06's gap is 2.50 eV.", "HSE06": 0.83, "screened hybrid": 0.83, "r²SCAN+rVV10": 0.8, "rev-vdW-DF2": 0.68}, {"member": "C_ad", "note": "HSE06's gap is 2.50 eV. At the charge 0 the same atoms were 1.9 eV lower as another defect, in HSE06, which isn't counted. At the charge -1 the same atoms were 3.1 eV lower as another defect, in r²SCAN+rVV10's rough search, which isn't counted.", "HSE06": 1.09, "screened hybrid": 1.09, "r²SCAN+rVV10": 1.03, "rev-vdW-DF2": 0.9}, {"member": "N_ad", "note": "HSE06's gap is 2.50 eV. At the charge 0 the same atoms were 1.8 eV lower as another defect, in HSE06, which isn't counted.", "HSE06": 0.27, "screened hybrid": 0.25, "r²SCAN+rVV10": 0.22, "rev-vdW-DF2": 0.13}, {"member": "O_ad", "note": "HSE06's gap is 2.50 eV.", "HSE06": 1.41, "screened hybrid": 1.34, "r²SCAN+rVV10": 1.26, "rev-vdW-DF2": 1.18}, {"member": "F_ad", "note": "HSE06's gap is 2.50 eV.", "HSE06": 0.14, "screened hybrid": 0.12, "r²SCAN+rVV10": 0.11, "rev-vdW-DF2": 0.0}, {"member": "Na_ad", "note": "HSE06's gap is 2.50 eV. The defect overlaps its images, so this value depends on the cell's size.", "HSE06": 1.49}, {"member": "Al_ad", "note": "HSE06's gap is 2.50 eV.", "HSE06": 1.37, "screened hybrid": 1.29, "r²SCAN+rVV10": 1.21, "rev-vdW-DF2": 1.11}, {"member": "S_ad", "note": "HSE06's gap is 2.50 eV.", "HSE06": 1.37, "screened hybrid": 1.31, "r²SCAN+rVV10": 1.24, "rev-vdW-DF2": 1.15}, {"member": "Cl_ad", "note": "HSE06's gap is 2.50 eV.", "HSE06": 0.16, "screened hybrid": 0.14, "r²SCAN+rVV10": 0.13, "rev-vdW-DF2": 0.05}, {"member": "K_ad", "note": "HSE06's gap is 2.50 eV.", "HSE06": 1.57, "screened hybrid": 1.47}, {"member": "Ti_ad", "note": "HSE06's gap is 2.50 eV. At the charge 0 the same atoms were 0.8 eV lower as another defect, in HSE06, which isn't counted. At the charge -1 the same atoms were 1.6 eV lower as another defect, in r²SCAN+rVV10's rough search, which isn't counted.", "HSE06": 1.24, "screened hybrid": 1.15, "r²SCAN+rVV10": 1.07, "rev-vdW-DF2": 0.97}, {"member": "Ni_ad", "note": "HSE06's gap is 2.50 eV.", "HSE06": 1.48, "screened hybrid": 1.38, "r²SCAN+rVV10": 1.28}, {"member": "Cu_ad", "note": "HSE06's gap is 2.50 eV. At the charge -1, r²SCAN+rVV10 has another shape or spin than HSE06, and rev-vdW-DF2 starts from that.", "HSE06": 1.27, "screened hybrid": 1.27, "r²SCAN+rVV10": 1.17, "rev-vdW-DF2": 1.01}, {"member": "Mo_ad", "note": "HSE06's gap is 2.50 eV. At the charge 0 the same atoms were 1.3 eV lower as another defect, in HSE06, which isn't counted.", "HSE06": 1.25, "screened hybrid": 1.16, "r²SCAN+rVV10": 0.97, "rev-vdW-DF2": 0.49}, {"member": "Pd_ad", "note": "HSE06's gap is 2.50 eV. At the charge -1, r²SCAN+rVV10 has another shape or spin than HSE06, and rev-vdW-DF2 starts from that. At the charge -1 the carrier is lower when spread over the cell in r²SCAN+rVV10, where a higher state that holds it is counted.", "HSE06": 1.49, "screened hybrid": 1.41, "r²SCAN+rVV10": 1.52, "rev-vdW-DF2": 1.39}, {"member": "In_ad", "note": "HSE06's gap is 2.50 eV.", "HSE06": 1.43, "screened hybrid": 1.35, "r²SCAN+rVV10": 1.25, "rev-vdW-DF2": 1.15}, {"member": "Sb_ad", "note": "HSE06's gap is 2.50 eV. At the charge 0, r²SCAN+rVV10 has another shape or spin than HSE06, and rev-vdW-DF2 starts from that.", "HSE06": 1.17, "screened hybrid": 1.05, "r²SCAN+rVV10": 0.9, "rev-vdW-DF2": 0.73}, {"member": "Hf_ad", "note": "HSE06's gap is 2.50 eV. At the charge 0 the same atoms were 2.3 eV lower as another defect, in HSE06, which isn't counted. At the charge -1 the same atoms were 3.0 eV lower as another defect, in HSE06, which isn't counted.", "HSE06": 1.18, "screened hybrid": 1.12, "r²SCAN+rVV10": 1.05}, {"member": "Pt_ad", "note": "HSE06's gap is 2.50 eV.", "HSE06": 1.27, "screened hybrid": 1.14, "r²SCAN+rVV10": 1.08, "rev-vdW-DF2": 1.01}, {"member": "Au_ad", "note": "HSE06's gap is 2.50 eV.", "HSE06": 0.97, "screened hybrid": 0.93, "r²SCAN+rVV10": 0.82, "rev-vdW-DF2": 0.64}, {"member": "Bi_ad", "note": "HSE06's gap is 2.50 eV. At the charge 0, r²SCAN+rVV10 has another shape or spin than HSE06, and rev-vdW-DF2 starts from that.", "HSE06": 1.39, "screened hybrid": 1.37, "r²SCAN+rVV10": 1.21, "rev-vdW-DF2": 0.78}], "agreement": {"margin": 0.1, "all methods": {"on_each_member's_sign": {"agree": 18, "disagree": 0, "too_close_to_tell": 2}, "on_each_pair's_order": {"agree": 128, "disagree": 8, "too_close_to_tell": 54}}, "screened hybrid against HSE06": {"on_each_member's_sign": {"agree": 20, "disagree": 0}, "on_each_pair's_order": {"agree": 138, "disagree": 0, "too_close_to_tell": 52}, "mean_difference": -0.059, "mean_absolute_difference_as_percent_of_the_mean_size": 5.3, "mean_absolute_difference_in_changes_between_members_as_percent_of_their_mean_size": 10.7}, "r²SCAN+rVV10 against HSE06": {"on_each_member's_sign": {"agree": 19, "disagree": 0}, "on_each_pair's_order": {"agree": 120, "disagree": 0, "too_close_to_tell": 51}, "mean_difference": -0.129, "mean_absolute_difference_as_percent_of_the_mean_size": 12.1, "mean_absolute_difference_in_changes_between_members_as_percent_of_their_mean_size": 21.6}, "rev-vdW-DF2 against HSE06": {"on_each_member's_sign": {"agree": 15, "disagree": 0, "too_close_to_tell": 2}, "on_each_pair's_order": {"agree": 93, "disagree": 7, "too_close_to_tell": 36}, "mean_difference": -0.279, "mean_absolute_difference_as_percent_of_the_mean_size": 26.2, "mean_absolute_difference_in_changes_between_members_as_percent_of_their_mean_size": 38.8}}}]}